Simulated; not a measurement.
{"formula": "HfNb3O6", "space_group": "R-3", "property": "point defect", "of": {"defect": "C on O's site", "site": ["O", "18f", 0.0222, 0.204, 0.6726]}, "method": {"name": "HSE06 supercell at one k-point, with the atoms held where r²SCAN left them after a search in PBEsol, and corrected for its size", "program": "VASP 6.6.1, with our DFT code for the band gap and the permittivities, and pydefect 0.10.1 for the correction", "known_error": "Only two deep acceptors' levels were checked, which were 0.06 and 0.13 eV deeper than measured."}, "notes": ["Only the nearest neighbours are listed, so longer bonds may be left out.", "The remaining notes are on the crystal's structure and ground state.", "The gap in r²SCAN is typically 20 to 30% too narrow, by our tests."], "caution": "Some of these results are doubtful; see the notes after them.", "values": {"host_band_gap_eV": 2.0, "stable_charges": null, "transition_levels": [{"charges": "+1/0", "above_valence_band_eV": null, "below_conduction_band_eV": null}, {"charges": "0/-1", "above_valence_band_eV": null, "below_conduction_band_eV": null}, {"charges": "-1/-2", "above_valence_band_eV": 1.06, "below_conduction_band_eV": 0.95}]}, "structure": {"cell": {"a": 8.152, "c": 14.552}, "sites": [["Hf", "6c", 0, 0, 0.2246], ["Nb", "18f", 0.0212, 0.21, 0.4226], ["O", "18f", 0.0222, 0.204, 0.6726], ["O", "18f", 0.0818, 0.5044, 0.8305]], "relaxed_in": "r²SCAN", "starting_structure": "a guess, made by putting other elements into another crystal's structure, and relaxing or resizing it with learned potentials"}, "ground_state": {"method": "r²SCAN", "program": "our DFT code", "energy_above_hull_meV_per_atom": 0, "magnetic_order": "none"}, "notes_on_the_results": {"notes": ["Charges from +2 to −2 were calculated, in a supercell of 80 atoms whose images lie 10.6 Å apart. There, at one k-point, VASP relaxed 13 defect structures with PBEsol, and then, with r²SCAN, the best at each charge that the defect held. A relaxation stops, often at its first step in the second functional, once it is predicted to gain under 4 meV more in the first or 8 meV in the second, and that gain is counted. One that runs out of steps may have up to 50 meV left. The size correction (after Kumagai and Oba) uses a static permittivity of 12.9 to 13.1 by axis. Of two sites it is on the one that is lowest at a charge of −2, by 1.02 eV in PBEsol. Its other charges were started only there, and on another site its levels may differ.", "VASP then ran HSE06 on five of the defect's structures and on the perfect cell, with the atoms held. Those are the states that were stable in r²SCAN or might become so, and the hybrid hasn't tested any other charge. The valence-band top is the perfect cell's highest level, moved by r²SCAN's step from its k-point to the true top, and the gap of 2.0 eV is HSE06's by our DFT code. These values leave out spin–orbit coupling, which hardly changes the ground state's gap.", "The study in r²SCAN has these doubts. The closed shell at a charge of 0 came out unstable beside a stable open one, from whose structure it wasn't started. So a lower form or spin of it may have been missed, and its energy and levels aren't settled. That charge may be the lowest in mid-gap, so the energy there isn't settled. The hybrid ran only on its structures, so a level beside a charge of 0 isn't settled here either.", "A carrier that is widely spread in r²SCAN isn't shown to be localised in the hybrid. In so small a cell its exchange with itself and the size correction then make its level too deep, so that isn't settled.", "As the Fermi level rises through the gap, the defect's charge seems to go from +1 to 0, then −1, then −2. (+1/0) isn't settled, and came out 0.22 eV above the valence-band top and 1.78 eV below the conduction-band bottom. (0/−1) isn't settled, and came out 0.76 eV above the valence-band top and 1.24 eV below the conduction-band bottom. (−1/−2) lies 1.06 eV above the valence-band top and 0.95 eV below the conduction-band bottom.", "Counting from the valence-band top, the study from r²SCAN's energies, in the same gap, has (+2/+1) at 0.34 eV; (+1/−1) at 0.37 eV; (−1/−2) at 1.10 eV. Not all of that study's levels are settled.", "At a charge of −2, it has 3 Nb at 2.05 to 2.18 Å and 1 Hf at 2.17 Å, where O had 3 Nb at 2.11 to 2.30 Å and 1 Hf at 2.18 Å. At a charge of −1, with one unpaired electron and 64% of the atoms' spin on four Nb and one C, it has 3 Nb at 2.04 to 2.17 Å and 1 Hf at 2.20 Å, where O had 3 Nb at 2.11 to 2.30 Å and 1 Hf at 2.18 Å. At a charge of 0, it has 3 Nb at 2.00 to 2.20 Å and 1 Hf at 2.25 Å, where O had 3 Nb at 2.11 to 2.30 Å and 1 Hf at 2.18 Å. At a charge of +1, with one unpaired electron and 70% of the atoms' spin on four Nb, it has 3 Nb at 1.99 to 2.20 Å and 1 Hf at 2.29 Å, where O had 3 Nb at 2.11 to 2.30 Å and 1 Hf at 2.18 Å."]}, "run_times": {"this_property": ["Our DFT code, r²SCAN single point (20 atoms, 50 k-points): 10 s on 4 vCPUs (Intel Xeon).", "Our DFT code, HSE06 single point with band energies (20 atoms, 4×4×4 k-mesh, bands at 1 k-point): 80 s on 16 vCPUs (Intel Xeon).", "Our DFT code, r²SCAN single point with band energies (20 atoms, 81 k-points, bands at 4 k-points): 19 s on 4 vCPUs (Intel Xeon).", "Our DFT code, r²SCAN DFPT Γ-point phonons, permittivity and Born charges with their ground state (20 atoms, 80 k-points, 6×6×6 k-mesh for the field's response in a reduced basis): 13 min on 16 vCPUs (Intel Xeon).", "pydefect, finite-size charge corrections, 17 runs: 2 to 4 s each on 4 vCPUs (Intel Xeon), summing to 40 s.", "Its runs, timed or not, include those on the perfect crystal, and the semilocal search for the defect's structures."]}}